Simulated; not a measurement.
{"formula": "Ag2CdGeTe4", "space_group": "I-42m", "property": "band gap", "method": {"name": "HSE06, without phonons or spin–orbit coupling, but for the values that name the coupling", "program": "dft", "known_error": "In our tests on 80 compounds of Cu or Ag, HSE06 missed the measured gap by 0.35 eV on average, and was usually too narrow."}, "notes": ["The change that spin–orbit coupling makes to the gap is from HSE06 made self-consistent with it."], "caution": "Some of these results are doubtful; see the notes after them.", "structure": {"cell": {"a": 6.323, "c": 12.663}, "sites": [["Ag", "4d", 0, 0.5, 0.25], ["Cd", "2a", 0, 0, 0], ["Ge", "2b", 0, 0, 0.5], ["Te", "8i", 0.2335, 0.2335, 0.3756]], "relaxed_in": "r²SCAN+rVV10", "starting_structure": "a calculated one from the Open Quantum Materials Database"}, "values": {"band_gap_eV": 0.56, "gap_type": "direct", "valence_top_at": "Γ", "conduction_bottom_at": "Γ", "least_direct_gap_eV": 0.56, "band_gap_with_spin_orbit_eV": 0.31, "least_direct_gap_with_spin_orbit_eV": 0.31}, "ground_state": {"method": "r²SCAN+rVV10", "program": "dft", "energy_above_hull_meV_per_atom": 12, "band_gap_eV": 0.1, "band_gap_with_spin_orbit_eV": 0.0, "magnetic_order": "none"}, "notes_on_the_results": {"notes": ["In so narrow a gap the coupling may have inverted the bands, which this calculation doesn't check."]}, "run_times": {"this_property": ["HSE06 single point with band energies, 4 runs (8 atoms): from 26 s (32 k-points, bands at 1 k-point) to 42 s (75 k-points, bands at 2 k-points) on 16 vCPUs (AMD EPYC), summing to 2.3 min.", "HSE06 single point, 2 runs (8 atoms): 37 s (32 k-points) and 45 s (75 k-points) on 16 vCPUs (AMD EPYC).", "HSE06+SOC single point with band energies, 3 runs (8 atoms, 75 k-points): from 5.0 min to 5.8 min (both of those: bands at 3 k-points) on 32 vCPUs (AMD EPYC), summing to 16 min.", "Together these used 9.7 vCPU-hours."]}}